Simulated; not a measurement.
{"material": "TaN on β-Ga₂O₃(-201)", "family": "contacts to zinc oxide and gallium oxide", "design": {"semiconductor": "beta-Ga2O3", "face": "(-201)", "contact": "TaN"}, "name": "TaN on β-Ga₂O₃(-201)", "semiconductor": "beta-Ga2O3", "semiconductor_face": "(-201)", "contact": "TaN", "contact_structure": "rock salt", "contact_space_group": "Fm-3m", "spin": "none, so any magnetic order is left out", "terminating_element": null, "segregated_element": null, "method": "Periodic cells of alternating semiconductor and contact, each with two interfaces and its own orientation of the contact, which takes the strain. The learned potential PET-MAD chose each cell's endings and arrangement. The DFT code then relaxed all but the semiconductor's middle in r²SCAN (PAW, 480 eV). That build's own runs of the bulk crystals set its energies and levels against tables of the crystals' lattices, energies of formation and HSE06 band edges. Those tables and the comparison with measurements were made beforehand, with older builds of the DFT code. A barrier joins r²SCAN's Fermi level to the bulk's HSE06 band edges through the electrostatic potential in that middle. It and the interface energy are means of the cell's two interfaces. The interface energy is against the bulk semiconductor and a bulk supercell of the strained contact that is free to distort, at the chemical potentials given, which are in the middle of any range that is left free, and against the pure element for any added atoms. That supercell has the area in which the cell was searched, and is at least 8 Å thick. The interface energy with no reservoir has each cell at the potentials that favour it least, of those that the two crystals allow. A relaxation has settled once its forces are under 0.12 eV/Å and the next step promises under 0.03 eV, or once they are under 0.35 eV/Å and two steps have gained under 0.03 eV.", "check_against_measurements": {"summary": "This method failed its comparison with measurements on such contacts. Against published electron barriers of 28 contacts on ZnO and β-Ga₂O₃, it was 0.57 eV off (root mean square), and 0.28 eV too low on average. The difference between two contacts was 0.75 eV off, which is worse than the 0.25 eV of predicting none, as it makes barriers vary with the metal far more than measured ones do. Compounds and interface energies are unchecked. That comparison came before the search was made to favour stoichiometric faces, and a rerun of most of its cases was still worse than predicting none. The calculated gaps of ZnO and β-Ga₂O₃ are only 2.50 and 4.19 eV, against a measured 3.35 (as quoted in Allen's thesis, University of Canterbury, 2008) and 4.88 (as quoted by Mock et al., Physical Review B 96, 245205, 2017), so hole barriers are probably too low. So these values are this method's, and aren't known to be a real contact's.", "properties": {}}, "notes": ["every interface is clean and at 0 K; the search lets the outer 3 to 4 Å of each crystal mix, which for a reactive metal can take up most or all of the contact, as that may be only 11 Å thick", "the search is short and can miss the lowest arrangement, and the barriers have no image lowering or band bending", "the k-mesh is shifted to leave out the zone's centre, so states at a band's very edge aren't sampled; a negative barrier means that the Fermi level lies in the band, and its size is rough", "in choosing the cells, any more or less O than a stoichiometric face has was priced at whichever end of the semiconductor's range of chemical potentials favours it least"], "caution": "Some of these results are doubtful; see the notes after them.", "electron_barrier_eV": 0.31, "hole_barrier_eV": 3.88, "hse06_band_gap_eV": 4.19, "interface_energy_J_per_m2": -1.31, "interface_energy_with_no_reservoir_J_per_m2": 0.78, "values_are": "means over the cells", "cells_without_a_result": 0, "barrier_standard_error_eV": null, "barrier_standard_error_is": null, "chemical_potentials_against_the_elements_eV": {"Ga": -2.61, "O": -1.74, "Ta": -0.96, "N": -0.96}, "cells": [{"contact_face": "(110)", "contact_strains_percent": [2.9, -4.5], "area_angstrom2": 67.2, "formula": "Ga54N45O90Ta43", "electron_barrier_eV": 0.31, "hole_barrier_eV": 3.88, "interface_energy_J_per_m2": -1.31, "rough_electron_barriers_at_the_semiconductors_upper_and_lower_faces_from_the_field_in_its_middle_eV": null, "k_mesh": [4, 4, 1], "largest_force_eV_per_angstrom": 0.111, "relaxation_settled": true, "thickest_mixed_layer_angstrom": 0.0, "contact_atoms": 88, "contact_atoms_over_3.6_angstrom_from_the_semiconductors": 54, "structure_from_the_learned_potential": {"lattice_angstrom": [[-1.519, 7.369, 0.0], [-9.115, 0.0, 0.0], [2.557, 2.342, 37.835]], "species": ["Ta", "Ta", "Ta", "N", "N", "N", "N", "N", "Ta", "Ta", "Ta", "N", "N", "Ta", "N", "Ta", "Ta", "N", "N", "Ta", "N", "N", "N", "N", "N", "Ta", "Ta", "Ta", "Ta", "O", "O", "O", "O", "O", "O", "O", "O", "O", "Ga", "Ga", "Ga", "Ga", "Ga", "Ga", "O", "O", "O", "O", "O", "O", "O", "O", "O", "Ga", "Ga", "Ga", "Ga", "Ga", "Ga", "O", "O", "O", "O", "O", "O", "O", "O", "O", "Ga", "Ga", "Ga", "Ga", "Ga", "Ga", "O", "O", "O", "O", "O", "O", "O", "O", "O", "Ga", "Ga", "Ga", "Ga", "Ga", "Ga", "O", "O", "O", "O", "O", "O", "O", "O", "O", "Ga", "Ga", "Ga", "Ga", "Ga", "Ga", "O", "O", "O", "O", "O", "O", "O", "O", "O", "Ga", "Ga", "Ga", "Ga", "Ga", "Ga", "O", "O", "O", "O", "O", "O", "O", "O", "O", "Ga", "Ga", "Ga", "Ga", "Ga", "Ga", "O", "O", "O", "O", "O", "O", "O", "O", "O", "Ga", "Ga", "Ga", "Ga", "Ga", "Ga", "O", "O", "O", "O", "O", "O", "O", "O", "O", "Ga", "Ga", "Ga", "Ga", "Ga", "Ga", "O", "O", "O", "O", "O", "O", "O", "O", "O", "Ta", "Ta", "Ta", "Ta", "N", "N", "N", "N", "N", "N", "Ta", "N", "Ta", "N", "Ta", "N", "Ta", "Ta", "N", "Ta", "Ta", "N", "N", "N", "N", "N", "Ta", "Ta", "Ta", "N", "N", "N", "N", "N", "Ta", "Ta", "Ta", "Ta", "Ta", "N", "N", "N", "N", "N", "Ta", "Ta", "Ta", "Ta", "Ta", "N", "N", "N", "N", "N", "Ta", "Ta", "Ta", "Ta", "Ta"], "cartesian_positions_angstrom": [[-1.442, 7.646, -14.334], [-7.938, 2.949, -14.333], [-2.74, 4.482, -14.293], [-8.71, 6.618, -14.425], [-5.878, 2.415, -14.386], [-0.682, 3.957, -14.293], [-1.99, 0.811, -14.358], [-4.604, 5.485, -14.212], [-3.854, 1.782, -14.151], [-6.664, 6.027, -14.19], [-6.536, 0.869, -12.933], [-2.066, 6.086, -12.912], [-8.472, 1.629, -12.626], [-1.324, 2.346, -12.78], [-3.238, 3.174, -12.547], [-9.25, 5.393, -12.683], [-5.24, 3.851, -12.758], [-7.325, 4.46, -12.76], [-5.988, 7.614, -12.594], [-4.026, 6.758, -12.481], [-8.741, 6.877, -11.495], [-1.629, 0.78, -11.421], [-6.047, 2.34, -11.446], [-4.432, 5.216, -11.386], [-0.786, 3.878, -11.412], [-7.956, 3.233, -11.016], [-1.351, 7.493, -10.675], [-2.958, 4.071, -10.563], [-4.855, 1.058, -10.472], [-3.462, 2.15, -10.087], [-8.561, 1.77, -9.801], [-2.306, 5.936, -9.913], [-6.331, 6.831, -9.244], [-7.528, 4.051, -9.415], [-9.334, 6.799, -8.997], [-5.842, 1.752, -8.846], [-4.338, 4.198, -9.008], [-1.683, 3.728, -8.943], [-5.395, 5.534, -8.328], [-1.218, 5.432, -8.354], [-6.412, 0.118, -8.061], [-7.583, 3.01, -7.799], [-4.61, 2.876, -7.573], [-1.561, 2.884, -7.288], [-6.107, 4.011, -7.105], [-9.096, 3.873, -7.024], [-7.546, 1.329, -6.829], [-7.641, 6.32, -6.623], [-4.669, 6.158, -6.687], [-1.55, 6.077, -6.637], [-1.497, 1.172, -6.74], [-3.121, 3.634, -6.674], [-4.582, 1.266, -6.612], [-6.036, 0.578, -5.451], [-3.035, 0.569, -5.662], [-9.108, 0.562, -5.682], [-6.073, 5.26, -5.522], [-3.062, 5.204, -5.562], [-9.108, 5.245, -5.571], [-6.078, 6.993, -4.568], [-3.049, 6.973, -4.635], [-9.136, 7.036, -4.611], [-7.596, 4.574, -4.618], [-4.586, 4.591, -4.534], [-1.496, 4.57, -4.571], [-6.085, 2.121, -4.41], [-3.034, 2.041, -4.375], [-9.105, 2.094, -4.478], [-7.596, 2.919, -3.778], [-4.557, 2.919, -3.778], [-1.519, 2.919, -3.778], [-6.076, 6.838, -2.711], [-3.038, 6.838, -2.711], [-9.115, 6.838, -2.711], [-6.076, 0.329, -2.136], [-3.038, 0.329, -2.136], [-9.115, 0.329, -2.136], [-6.076, 5.181, -1.928], [-3.038, 5.181, -1.928], [-9.115, 5.181, -1.928], [-7.596, 2.778, -1.917], [-4.557, 2.778, -1.917], [-1.519, 2.778, -1.917], [-7.596, 4.521, -0.912], [-4.557, 4.521, -0.912], [-1.519, 4.521, -0.912], [-6.076, 1.811, -0.887], [-3.038, 1.811, -0.887], [-9.115, 1.811, -0.887], [-6.076, 3.554, 0.118], [-3.038, 3.554, 0.118], [-9.115, 3.554, 0.118], [-7.596, 1.152, 0.129], [-4.557, 1.152, 0.129], [-1.519, 1.152, 0.129], [-7.596, 6.003, 0.337], [-4.557, 6.003, 0.337], [-1.519, 6.003, 0.337], [-9.115, 6.863, 0.912], [-6.076, 6.863, 0.912], [-3.038, 6.863, 0.912], [-6.076, 3.413, 1.979], [-3.038, 3.413, 1.979], [-9.115, 3.413, 1.979], [-7.596, 4.273, 2.554], [-4.557, 4.273, 2.554], [-1.519, 4.273, 2.554], [-6.076, 1.755, 2.762], [-3.038, 1.755, 2.762], [-9.115, 1.755, 2.762], [-9.115, 6.722, 2.774], [-6.076, 6.722, 2.774], [-3.038, 6.722, 2.774], [-7.596, 1.096, 3.778], [-4.557, 1.096, 3.778], [-1.519, 1.096, 3.778], [-7.596, 5.754, 3.804], [-4.557, 5.754, 3.804], [-1.519, 5.754, 3.804], [-6.086, 0.117, 4.835], [-3.041, 0.121, 4.824], [-9.093, 0.119, 4.829], [-9.116, 5.116, 4.862], [-6.078, 5.112, 4.871], [-3.038, 5.139, 4.85], [-7.589, 2.542, 5.078], [-4.572, 2.556, 5.064], [-1.507, 2.558, 5.069], [-9.094, 3.446, 5.582], [-6.086, 3.442, 5.606], [-3.044, 3.453, 5.506], [-10.595, 7.294, 6.664], [-4.556, 7.271, 6.662], [-7.619, 7.305, 6.676], [-1.495, 0.761, 7.227], [-4.566, 0.772, 7.258], [-7.589, 0.798, 7.376], [-3.054, 3.339, 7.38], [-9.075, 3.294, 7.473], [-6.096, 3.268, 7.506], [-4.578, 5.652, 7.547], [-7.645, 5.684, 7.562], [-1.546, 5.7, 7.588], [-1.528, 2.369, 8.205], [-4.51, 2.34, 8.304], [-7.576, 2.354, 8.519], [-6.097, 5.061, 8.555], [-9.161, 5.055, 8.583], [-3.07, 4.97, 8.584], [-2.95, 1.67, 9.295], [-1.517, 3.935, 9.518], [-9.123, 1.723, 9.566], [-4.575, 3.9, 9.6], [-7.552, 4.099, 9.636], [-6.02, 1.708, 9.689], [-6.122, 6.511, 9.814], [-3.177, 6.349, 9.886], [-9.236, 6.516, 9.931], [-1.701, 7.352, 10.299], [-3.111, 0.122, 10.275], [-6.139, 0.007, 10.548], [-1.12, 2.71, 10.931], [-5.001, 2.74, 11.034], [-7.556, 4.419, 11.47], [-1.372, 0.88, 11.522], [-4.098, 1.231, 11.61], [-9.183, 3.794, 11.995], [-7.508, 6.16, 11.999], [-7.026, 1.023, 12.144], [-5.871, 3.878, 12.336], [-2.247, 2.881, 12.669], [-4.696, 6.492, 12.842], [-10.03, 5.992, 13.141], [-2.655, 0.938, 13.222], [-8.546, 7.116, 13.471], [-1.261, 4.2, 13.741], [-5.305, 5.033, 13.909], [-1.153, 0.374, 14.42], [-3.334, 4.585, 14.4], [-4.177, 1.476, 14.388], [-7.124, 5.944, 14.452], [-8.839, 3.243, 14.483], [-7.181, 0.813, 15.302], [-9.219, 1.618, 15.598], [-5.885, 3.89, 15.755], [-3.969, 2.953, 15.631], [-9.979, 5.254, 15.813], [-2.809, 6.129, 15.798], [-4.81, 6.61, 15.829], [-5.144, 0.156, 15.827], [-7.949, 4.537, 15.801], [-2.001, 2.42, 16.056], [-6.6, 2.204, 17.04], [-9.269, 6.896, 17.09], [-0.606, 0.263, 17.387], [-3.391, 4.531, 17.24], [-8.568, 2.994, 17.271], [-7.343, 6.014, 17.365], [-4.521, 1.786, 17.395], [-2.666, 0.766, 17.307], [-5.321, 5.346, 17.443], [-1.41, 3.862, 17.46], [-4.687, 6.961, 19.05], [-7.211, 0.874, 18.787], [-2.101, 2.242, 18.896], [-6.059, 3.7, 18.824], [-9.848, 5.546, 18.91], [-8.029, 4.5, 18.779], [-2.793, 6.023, 18.788], [-5.185, 0.203, 18.74], [-9.131, 1.779, 18.951], [-3.945, 3.296, 18.917], [-4.562, 1.735, 20.382], [-8.473, 3.286, 20.548], [-3.296, 4.768, 20.579], [-7.351, 6.018, 20.28], [-0.659, 0.163, 20.31], [-9.259, 6.931, 20.552], [-2.568, 1.041, 20.66], [-6.623, 2.263, 20.407], [-1.4, 3.861, 20.305], [-5.323, 5.315, 20.265], [-5.964, 3.914, 21.764], [-9.944, 5.336, 21.874], [-4.793, 6.79, 21.981], [-7.161, 1.034, 22.152], [-1.897, 2.638, 22.108], [-9.145, 1.689, 21.891], [-3.958, 3.188, 22.06], [-7.889, 4.772, 22.094], [-2.701, 6.326, 22.094], [-5.248, 0.194, 21.83]]}, "structure_relaxed_in_r2scan": {"lattice_angstrom": [[-1.519, 7.369, 0.0], [-9.115, 0.0, 0.0], [2.753, 2.407, 37.827]], "species": ["Ta", "Ta", "Ta", "N", "N", "N", "N", "N", "Ta", "Ta", "Ta", "N", "N", "Ta", "N", "Ta", "Ta", "N", "N", "Ta", "N", "N", "N", "N", "N", "Ta", "Ta", "Ta", "Ta", "O", "O", "O", "O", "O", "O", "O", "O", "O", "Ga", "Ga", "Ga", "Ga", "Ga", "Ga", "O", "O", "O", "O", "O", "O", "O", "O", "O", "Ga", "Ga", "Ga", "Ga", "Ga", "Ga", "O", "O", "O", "O", "O", "O", "O", "O", "O", "Ga", "Ga", "Ga", "Ga", "Ga", "Ga", "O", "O", "O", "O", "O", "O", "O", "O", "O", "Ga", "Ga", "Ga", "Ga", "Ga", "Ga", "O", "O", "O", "O", "O", "O", "O", "O", "O", "Ga", "Ga", "Ga", "Ga", "Ga", "Ga", "O", "O", "O", "O", "O", "O", "O", "O", "O", "Ga", "Ga", "Ga", "Ga", "Ga", "Ga", "O", "O", "O", "O", "O", "O", "O", "O", "O", "Ga", "Ga", "Ga", "Ga", "Ga", "Ga", "O", "O", "O", "O", "O", "O", "O", "O", "O", "Ga", "Ga", "Ga", "Ga", "Ga", "Ga", "O", "O", "O", "O", "O", "O", "O", "O", "O", "Ga", "Ga", "Ga", "Ga", "Ga", "Ga", "O", "O", "O", "O", "O", "O", "O", "O", "O", "Ta", "Ta", "Ta", "Ta", "N", "N", "N", "N", "N", "N", "Ta", "N", "Ta", "N", "Ta", "N", "Ta", "Ta", "N", "Ta", "Ta", "N", "N", "N", "N", "N", "Ta", "Ta", "Ta", "N", "N", "N", "N", "N", "Ta", "Ta", "Ta", "Ta", "Ta", "N", "N", "N", "N", "N", "Ta", "Ta", "Ta", "Ta", "Ta", "N", "N", "N", "N", "N", "Ta", "Ta", "Ta", "Ta", "Ta"], "cartesian_positions_angstrom": [[-1.622, 7.686, -14.202], [-8.093, 3.01, -14.262], [-2.869, 4.458, -14.238], [-8.946, 6.564, -14.423], [-6.076, 2.373, -14.375], [-0.825, 3.971, -14.211], [-2.183, 0.781, -14.286], [-4.758, 5.47, -14.142], [-4.045, 1.798, -14.073], [-6.849, 6.034, -14.17], [-6.682, 0.856, -12.916], [-2.27, 6.037, -12.848], [-8.642, 1.638, -12.55], [-1.507, 2.391, -12.748], [-3.381, 3.246, -12.458], [-9.42, 5.474, -12.647], [-5.365, 3.857, -12.764], [-7.472, 4.512, -12.704], [-6.172, 7.6, -12.522], [-4.167, 6.881, -12.473], [-8.944, 6.918, -11.424], [-1.758, 0.78, -11.354], [-6.169, 2.354, -11.442], [-4.704, 5.256, -11.268], [-0.914, 3.914, -11.379], [-8.11, 3.19, -11.154], [-1.457, 7.564, -10.526], [-3.053, 4.086, -10.509], [-4.968, 1.144, -10.466], [-3.523, 2.173, -10.069], [-8.662, 1.871, -9.689], [-2.45, 5.987, -9.861], [-6.534, 6.843, -9.385], [-7.384, 4.092, -9.542], [-9.463, 6.829, -8.924], [-5.978, 1.736, -8.83], [-4.431, 4.187, -8.976], [-1.788, 3.762, -8.923], [-5.83, 5.168, -9.673], [-1.391, 5.47, -8.304], [-6.422, 0.044, -8.064], [-7.56, 2.931, -7.823], [-4.639, 2.995, -7.452], [-1.562, 2.887, -7.274], [-6.194, 3.824, -6.93], [-9.086, 3.854, -7.084], [-7.566, 1.255, -6.768], [-7.652, 6.301, -6.603], [-4.573, 6.169, -6.487], [-1.553, 6.072, -6.579], [-1.486, 1.188, -6.706], [-3.098, 3.671, -6.641], [-4.591, 1.297, -6.613], [-6.046, 0.59, -5.456], [-3.051, 0.532, -5.69], [-9.103, 0.557, -5.659], [-6.058, 5.273, -5.646], [-3.125, 5.258, -5.532], [-9.097, 5.222, -5.566], [-6.128, 7.008, -4.538], [-2.975, 7.008, -4.559], [-9.139, 7.023, -4.577], [-7.592, 4.582, -4.592], [-4.615, 4.59, -4.464], [-1.492, 4.566, -4.547], [-6.087, 2.079, -4.331], [-3.034, 2.017, -4.344], [-9.105, 2.091, -4.435], [-7.596, 2.919, -3.778], [-4.557, 2.919, -3.778], [-1.519, 2.919, -3.778], [-6.076, 6.838, -2.711], [-3.038, 6.838, -2.711], [-9.115, 6.838, -2.711], [-6.076, 0.329, -2.136], [-3.038, 0.329, -2.136], [-9.115, 0.329, -2.136], [-6.076, 5.181, -1.928], [-3.038, 5.181, -1.928], [-9.115, 5.181, -1.928], [-7.596, 2.778, -1.917], [-4.557, 2.778, -1.917], [-1.519, 2.778, -1.917], [-7.596, 4.521, -0.912], [-4.557, 4.521, -0.912], [-1.519, 4.521, -0.912], [-6.076, 1.811, -0.887], [-3.038, 1.811, -0.887], [-9.115, 1.811, -0.887], [-6.076, 3.554, 0.118], [-3.038, 3.554, 0.118], [-9.115, 3.554, 0.118], [-7.596, 1.152, 0.129], [-4.557, 1.152, 0.129], [-1.519, 1.152, 0.129], [-7.596, 6.003, 0.337], [-4.557, 6.003, 0.337], [-1.519, 6.003, 0.337], [-9.115, 6.863, 0.912], [-6.076, 6.863, 0.912], [-3.038, 6.863, 0.912], [-6.076, 3.413, 1.979], [-3.038, 3.413, 1.979], [-9.115, 3.413, 1.979], [-7.596, 4.273, 2.554], [-4.557, 4.273, 2.554], [-1.519, 4.273, 2.554], [-6.076, 1.755, 2.762], [-3.038, 1.755, 2.762], [-9.115, 1.755, 2.762], [-9.115, 6.722, 2.774], [-6.076, 6.722, 2.774], [-3.038, 6.722, 2.774], [-7.596, 1.096, 3.778], [-4.557, 1.096, 3.778], [-1.519, 1.096, 3.778], [-7.596, 5.754, 3.804], [-4.557, 5.754, 3.804], [-1.519, 5.754, 3.804], [-6.089, 0.117, 4.823], [-3.041, 0.119, 4.816], [-9.092, 0.115, 4.821], [-9.116, 5.101, 4.835], [-6.078, 5.098, 4.841], [-3.038, 5.122, 4.824], [-7.591, 2.564, 5.042], [-4.573, 2.58, 5.024], [-1.508, 2.58, 5.031], [-9.099, 3.443, 5.598], [-6.086, 3.439, 5.618], [-3.045, 3.45, 5.528], [-10.592, 7.277, 6.679], [-4.558, 7.27, 6.679], [-7.622, 7.302, 6.685], [-1.491, 0.77, 7.179], [-4.571, 0.794, 7.207], [-7.592, 0.82, 7.333], [-3.053, 3.319, 7.376], [-9.08, 3.283, 7.462], [-6.103, 3.265, 7.487], [-4.574, 5.636, 7.514], [-7.642, 5.667, 7.516], [-1.544, 5.657, 7.538], [-1.524, 2.344, 8.234], [-4.52, 2.318, 8.342], [-7.58, 2.356, 8.547], [-6.096, 5.054, 8.553], [-9.157, 5.049, 8.589], [-3.068, 4.951, 8.593], [-2.96, 1.618, 9.261], [-1.526, 3.918, 9.502], [-9.143, 1.717, 9.541], [-4.564, 3.899, 9.574], [-7.571, 4.115, 9.607], [-6.02, 1.732, 9.635], [-6.118, 6.53, 9.747], [-3.149, 6.358, 9.838], [-9.233, 6.549, 9.821], [-1.675, 7.353, 10.333], [-3.106, 0.097, 10.31], [-6.132, 0.033, 10.521], [-1.137, 2.711, 10.963], [-5.004, 2.794, 11.084], [-7.525, 4.406, 11.501], [-1.395, 0.858, 11.491], [-4.186, 1.211, 11.553], [-9.191, 3.814, 11.966], [-7.59, 6.176, 11.924], [-7.235, 0.97, 11.982], [-5.913, 3.862, 12.308], [-2.294, 2.85, 12.597], [-4.714, 6.46, 12.776], [-10.169, 5.995, 13.074], [-2.682, 0.849, 13.208], [-8.681, 7.109, 13.37], [-1.341, 4.191, 13.689], [-5.314, 5.13, 14.17], [-1.233, 0.316, 14.419], [-3.306, 4.462, 14.381], [-4.226, 1.372, 14.375], [-7.288, 5.922, 14.321], [-8.994, 3.156, 14.455], [-7.25, 0.79, 15.199], [-9.265, 1.516, 15.672], [-5.964, 3.763, 15.667], [-4.009, 2.846, 15.595], [-10.021, 5.221, 15.797], [-2.859, 6.077, 15.785], [-4.934, 6.462, 15.712], [-5.313, 0.057, 15.752], [-8.006, 4.416, 15.632], [-2.088, 2.297, 16.11], [-6.67, 2.151, 16.932], [-9.335, 6.901, 17.034], [-0.679, 0.185, 17.428], [-3.512, 4.37, 17.222], [-8.639, 3.011, 17.257], [-7.489, 5.838, 17.245], [-4.624, 1.622, 17.373], [-2.764, 0.562, 17.248], [-5.436, 5.197, 17.372], [-1.51, 3.82, 17.444], [-4.623, 7.126, 19.189], [-7.2, 0.839, 18.674], [-2.133, 2.239, 18.855], [-6.073, 3.64, 18.753], [-9.882, 5.5, 18.869], [-8.059, 4.39, 18.894], [-2.894, 5.931, 18.769], [-5.197, -0.029, 18.768], [-9.175, 1.719, 18.985], [-4.004, 3.19, 18.99], [-4.642, 1.659, 20.419], [-8.522, 3.261, 20.683], [-3.355, 4.743, 20.589], [-7.453, 5.895, 20.317], [-0.709, 0.117, 20.354], [-9.272, 7.01, 20.458], [-2.551, 1.121, 20.665], [-6.699, 2.257, 20.297], [-1.423, 3.898, 20.307], [-5.363, 5.361, 20.242], [-5.967, 3.888, 21.805], [-9.96, 5.388, 21.867], [-4.796, 6.832, 21.93], [-7.123, 1.135, 22.158], [-1.848, 2.732, 22.179], [-9.176, 1.669, 21.961], [-3.935, 3.151, 22.096], [-7.907, 4.805, 22.161], [-2.715, 6.355, 22.187], [-5.302, 0.108, 21.8]]}}], "notes_on_the_results": {"why_null": "Values of barrier_standard_error_eV, barrier_standard_error_is and rough_electron_barriers_at_the_semiconductors_upper_and_lower_faces_from_the_field_in_its_middle_eV that aren't known to be sound are left out.", "notes": ["in cell 1 the two interfaces together hold much more O than the semiconductor's formula gives, as the search could add and remove atoms; a real contact with less O to draw on could have another barrier", "at this strain the contact's ideal crystal is unstable, and distorts in the cell as it does in the bulk; the interface energy is rough, since a thin film needn't distort just as that bulk does, and each 0.03 eV an atom between them is worth about 0.3 J/m², or 24% of the interface energy", "at electron barriers under 0.31 eV the Fermi level is inside r²SCAN's own conduction band, whose electrons may hold the barrier up", "a negative interface energy may mean that the two crystals gain by reacting, or may come from where a free chemical potential was put in its range. The barrier is that of the arrangements found, and another search could give a different one", "the search could add or remove atoms at the chemical potentials given, as if from a reservoir, and the interface energy includes what that gained; had the two crystals been their only source, with pure elements left over, the same cells would give 0.78 J/m², or less if those elements reacted in turn", "the valence edge is the highest level on the k-mesh, without spin–orbit coupling, so the gap and the hole barrier may be a little over this method's converged values"]}, "run_times": ["structure search with the learned potential PET-MAD (232 atoms): 1,222 s on 16 vCPUs (AMD EPYC).", "r²SCAN relaxation (232 atoms): 1,000 s on 16 vCPUs (AMD EPYC).", "r²SCAN relaxation of a contact's cell (232 atoms): 1,037 s on 16 vCPUs (AMD EPYC).", "r²SCAN single point of a contact's cell (232 atoms): 338 s on 32 vCPUs (Intel Xeon).", "r²SCAN single point of the bulk semiconductor in the DFT code (10 atoms): 6 s on 16 vCPUs (AMD EPYC).", "r²SCAN single points of the bulk references in the DFT code, 6 runs (1 to 10 atoms): 3 to 9 s each on 8 vCPUs (AMD EPYC, Intel Xeon).", "relaxation of the strained bulk contact with the learned potential PET-MAD (2 atoms): 17 s on 4 vCPUs (AMD EPYC).", "relaxations of a shaken bulk supercell with the learned potential PET-MAD (60 atoms): 58 s on 16 vCPUs (AMD EPYC).", "r²SCAN relaxation of a bulk supercell of the contact in the DFT code (60 atoms): 404 s on 16 vCPUs (Intel Xeon).", "r²SCAN single point of a bulk supercell of the contact in the DFT code, 2 runs (60 atoms): 109 to 479 s each on 16 vCPUs (AMD EPYC, Intel Xeon)."]}